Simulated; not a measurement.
{"formula": "Zn4SeS3", "space_group": "P-43m", "property": "a dopant's or impurity's charge states, levels and formation energy", "of": {"defect": "Br on S's site"}, "series": ["Guests on S's site in Zn4SeS3 (P-43m)", "Br on S's site in different crystals"], "results": {"r²SCAN": {"method": {"name": "r²SCAN supercell at one k-point, searched from several starting structures in PBEsol, corrected for its size, and set against HSE06's band edges, with the energies of the states that are stable or nearly so from a larger supercell of 96 atoms", "program": "VASP 6.6.1 for the supercells and the alignment of the band edges, and our DFT code for the host's permittivities, gap in HSE06 and competing phases, with our own scripts for the search, the relaxations and the size correction", "known_error": "As it's run here, 16 levels of single donors were 0.12 eV from measured ones on average, or 39% of their mean depth. It gave no value for 4 more, which may be the harder ones. The tests of the method as it's run here weren't blind: the calculation, and our rules for which values count, were refined after results on those cases had been seen, though nothing was fitted to them. With earlier builds and no larger supercell, a blind test missed our pass mark on 20 donors, whose depths were 0.15 eV from measured ones on average (75% of the mean depth). Formation energies were checked only for 8 interstitial 3d metals in Si, and were 0.43 eV (16%) from measured ones on average, and mostly too low.", "formation_energies": "They are VASP's, all raised by 0.02 eV, which is our DFT code's difference from it on single points at a charge of +1, each with its own elements. That is because VASP's PAW files here are lighter."}, "values": {"host_band_gap_in_HSE06_eV": 3.03, "stable_charges": [1, 0], "transition_levels": [{"charges": "+1/0", "rests_on": "a hydrogen-like model with r²SCAN's band mass", "above_valence_band_eV": 3.0, "below_conduction_band_eV": 0.03, "kind": "shallow donor"}], "formation_energy_with_fermi_level_at_valence_band_top_eV": {"+1": -1.37, "0": 1.63, "-1": 4.77}, "formation_energy_with_fermi_level_in_mid_gap_eV": 0.14, "growth_for_these_energies": {"favours_the_defect": "most", "chemical_potentials_from_elements_at_0_K_eV": {"Br": -1.57, "S": -1.97}, "in_equilibrium_with": ["the phases into which the crystal would decompose, in its place", "elemental Zn", "solid ZnS from the Materials Project", "solid ZnBr₂ from the Materials Project"]}}, "bader_charges": {"method": "Bader's partition of r²SCAN's density in our DFT code, on VASP's structures and spins, in units of e. They are usually much smaller than formal charges.", "by_the_cell's_charge": {"+1": {"guest": -0.57, "atom_that_it_replaces": -0.97, "nearest_neighbours": [{"element": "Zn", "count": 4, "mean_charge": 0.94, "in_the_perfect_crystal": 0.93}]}}}, "second_code": {"method": "Our DFT code repeated the stable states in r²SCAN as single points on VASP's structures and spins, with its own PAW files and its own energies of the elements. It then searched each for a lower electronic state, with the spin free and the atoms held. The structures, the band edges, any change in a larger supercell and any hydrogen-like estimate are taken from the first calculation, so those aren't checked.", "formation_energy_from_the_elements_in_mid_gap": {"VASP_eV": 0.52, "dft_eV": 0.54, "difference_as_percent": 3.6}, "search_by_charge": {"+1": "It found no state more than 0.05 eV lower."}}}, "HSE06": {"method": {"name": "HSE06 supercell at one k-point, with the atoms relaxed from where r²SCAN left them after a search in PBEsol, and corrected for its size, with r²SCAN's changes of energy in a larger supercell of 96 atoms", "program": "Our DFT code, after the semilocal runs in VASP 6.6.1, with our own scripts for the search, the relaxations and the size correction", "known_error": "As it's run here, 19 levels of single donors were 0.10 eV from measured ones on average, or 32% of their mean depth. It gave no value for 1 more, which may be the harder ones. The tests of the method as it's run here weren't blind: the calculation, and our rules for which values count, were refined after results on those cases had been seen, though nothing was fitted to them. With an earlier build of VASP, no larger supercell and the atoms held, a blind test missed our pass mark on 20 donors, whose depths were 0.13 eV from measured ones on average (59% of the mean depth)."}, "values": {"host_band_gap_eV": 3.03, "stable_charges": [1, 0], "transition_levels": [{"charges": "+1/0", "rests_on": "a hydrogen-like model with r²SCAN's band mass", "above_valence_band_eV": 3.0, "below_conduction_band_eV": 0.03, "kind": "shallow donor"}]}}, "DD-RSH-CAM": {"method": {"name": "DD-RSH-CAM supercell at one k-point, with the atoms relaxed from where r²SCAN left them after a search in PBEsol, and corrected for its size, with r²SCAN's changes of energy in a larger supercell of 96 atoms", "program": "Our DFT code, after the semilocal runs in VASP 6.6.1, with our own scripts for the search, the relaxations and the size correction", "known_error": "As it's run here, 20 levels of single donors were 0.15 eV from measured ones on average, or 50% of their mean depth, and mostly too deep. The tests of the method as it's run here weren't blind: the calculation, and our rules for which values count, were refined after results on those cases had been seen, though nothing was fitted to them. With an earlier build of VASP, no larger supercell and the atoms held, a blind test missed our pass mark on 17 donors, whose depths were 0.19 eV from measured ones on average (79% of the mean depth)."}, "values": {"host_band_gap_eV": 3.71, "stable_charges": [1, -1], "further_charges_may_be_stable": true, "transition_levels": [{"charges": "+1/-1", "above_valence_band_eV": 3.61, "below_conduction_band_eV": 0.1}]}}}, "agreement": "The functionals r²SCAN, HSE06 and DD-RSH-CAM agree that this defect can turn positive (a donor level), but not on whether it can also turn negative (an acceptor level): in r²SCAN and HSE06 it is stable at a charge of +1 and 0; in DD-RSH-CAM at +1 and −1. A level counts here however deep it is, and needn't dope the crystal. Further charges may be stable in DD-RSH-CAM. The one level that can be compared is (+1/0): r²SCAN and HSE06 make it shallow by the same hydrogen-like model, and differ by under 1% of the gap. These results aren't independent: the hybrids start from r²SCAN's structures and spins, or from each other's, and try no other charge, and r²SCAN takes HSE06's band edges.", "formation_energy_from_the_elements_in_mid_gap": {"about": "The guest comes from its element at 0 K, and any atom that it replaces returns to its own, so no compound limits their chemical potentials. The Fermi level is in the middle of HSE06's gap, and each method has its own lowest charge there. The elements have r²SCAN's structures and magnetic orders in each method, but for weak moments and moves worth under 0.05 eV, and any change that r²SCAN found in a larger supercell is added in each. Unless it's noted otherwise, the r²SCAN and rev-vdW-DF2 values are VASP's, shifted by our DFT code's difference from it on single points in r²SCAN. The HSE06 value comes from the same code and supercells as its levels, with no dispersion forces. The rev-vdW-DF2 value comes from single points in VASP on r²SCAN's structures and spins, at each charge within 0.5 eV of the lowest in r²SCAN. HSE06's and rev-vdW-DF2's formation energies haven't been checked against measurements.", "r²SCAN": {"program": "VASP, shifted towards our DFT code", "charge": 1, "energy_eV": 0.54}, "HSE06": {"program": "our DFT code", "charge": 1, "energy_eV": 0.51, "by_charge_with_fermi_level_at_valence_band_top_eV": {"+1": -1.01}}, "rev-vdW-DF2": {"program": "VASP, shifted towards our DFT code", "charge": 1, "energy_eV": 0.63}, "agreement": {"on_the_sign": "they agree", "spread_eV": 0.12, "spread_as_percent_of_the_mean_size": 21}}, "explaining_quantities": {"about": "These are for the first supercell, and the charges that came out stable, except those whose energy is only an estimate. Each functional relaxes from the last one's structure, and stops once it's predicted to gain under 8 meV more (16 in r²SCAN, after its first step), so distances may be a few hundredths of an Å off its own minimum, or still the last one's. One k-point can split bonds that should be equal, by as much as 6% for a soft centre in a narrow gap, and so a splitting of that size doesn't show a real distortion. A guest's move off its site may be false too. Orbitals are Kohn–Sham ones at the supercell's one k-point, which misses the band edges, and count from that functional's own valence-band top with no correction for the cell's charge, so they aren't transition levels. The nearest atoms needn't all be bonded.", "host_band_edges_on_r²SCAN's_structure_with_the_mean_potentials_aligned": {"r²SCAN": {"valence_band_top_eV": 0.0, "conduction_band_bottom_eV": 2.4}, "HSE06": {"valence_band_top_eV": -0.42, "conduction_band_bottom_eV": 2.62}}, "host_static_permittivity_in_r²SCAN_principal_values": [8.8, 8.8, 8.8], "r²SCAN": {"moments_and_shares": "within VASP's atomic spheres", "nearest_atoms_of_the_replaced_atom_Å": {"Zn": [2.34, 2.34, 2.34, 2.34]}, "by_charge": {"+1": {"no_atom_moved_in_this_functional": true, "nearest_atoms_Å": {"Zn": [2.64, 2.64, 2.65, 2.65]}, "guest_off_its_site_Å": 0.0, "largest_move_of_a_host_atom_Å": 0.31, "the_cell's_moment_μB": 0, "highest_filled_orbital": {"eV": -0.57, "percent_on_the_guest": 0}, "lowest_empty_orbital": {"eV": 3.64, "percent_on_the_guest": 4}}}}, "HSE06": {"moments_and_shares": "Hirshfeld's and Voronoi's, in our DFT code", "nearest_atoms_of_the_replaced_atom_Å": {"Zn": [2.34, 2.34, 2.34, 2.34]}, "by_charge": {"+1": {"no_atom_moved_in_this_functional": true, "nearest_atoms_Å": {"Zn": [2.64, 2.64, 2.65, 2.65]}, "guest_off_its_site_Å": 0.0, "largest_move_of_a_host_atom_Å": 0.31, "the_cell's_moment_μB": 0, "highest_filled_orbital": {"eV": -0.59, "percent_on_the_guest": 0}, "lowest_empty_orbital": {"eV": 4.31, "percent_on_the_guest": 6}}}}, "DD-RSH-CAM": {"moments_and_shares": "Hirshfeld's and Voronoi's, in our DFT code", "nearest_atoms_of_the_replaced_atom_Å": {"Zn": [2.34, 2.34, 2.34, 2.34]}, "by_charge": {"+1": {"nearest_atoms_Å": {"Zn": [2.62, 2.62, 2.62, 2.62]}, "guest_off_its_site_Å": 0.0, "largest_move_of_a_host_atom_Å": 0.28, "the_cell's_moment_μB": 0, "highest_filled_orbital": {"eV": -0.58, "percent_on_the_guest": 0}, "lowest_empty_orbital": {"eV": 4.97, "percent_on_the_guest": 6}}, "-1": {"nearest_atoms_Å": {"Zn": [2.43, 2.44, 2.88, 2.91]}, "guest_off_its_site_Å": 0.67, "largest_move_of_a_host_atom_Å": 0.88, "the_cell's_moment_μB": 0, "highest_filled_orbital": {"eV": 1.99, "percent_on_the_guest": 9}, "lowest_empty_orbital": {"eV": 5.11, "percent_on_the_guest": 2}}}}}, "structure": {"host": {"relaxed_in": "r²SCAN", "relaxed_by": "our DFT code", "cell": {"a": 5.459}, "sites": [["Zn", "4e", 0.2564, 0.2564, 0.2564], ["Se", "1a", 0, 0, 0], ["S", "3c", 0, 0.5, 0.5]], "starting_structure": "an ordered model of a disordered alloy, made by putting other elements into a structure from the Materials Project or the Crystallography Open Database and relaxing it with the learned potential PET-OMat"}, "defect_in_r²SCAN": {"supercell_vectors_Å": [[-5.459, -5.459, 5.459], [-5.459, 5.459, 5.459], [-5.459, 0.0, -10.918]], "the_16_nearest_atoms_from_the_guest_by_charge_Å": {"+1": [["Zn", 1.58, -1.49, -1.49], ["Zn", 1.58, 1.49, 1.49], ["Zn", -1.59, 1.49, -1.5], ["Zn", -1.59, -1.5, 1.5], ["Se", -0.03, -2.74, -2.74], ["Se", 0.02, -2.74, 2.74], ["Se", -0.02, 2.74, 2.75], ["Se", 0.01, 2.74, -2.74], ["S", 2.76, 0.02, -2.75], ["S", 2.76, -2.75, 0.02], ["S", 2.76, 2.75, -0.02], ["S", 2.76, -0.02, 2.75], ["S", -2.76, 0.02, 2.75], ["S", -2.77, -2.75, -0.01], ["S", -2.77, -0.02, -2.75], ["S", -2.77, 2.75, 0.02]]}}}, "notes": {"on all the methods": ["Charges from +1 to −1 were calculated, in a supercell of 48 atoms whose images lie 9.5 Å apart. There, at one mean-value k-point, away from Γ, VASP relaxed 26 defect structures with PBEsol, and then, with r²SCAN, the best at each charge that the defect held. A relaxation stops, often at its first step in the second functional, once it is predicted to gain under 4 meV more in the first or 8 meV in the second (16 after its first step), and that gain is counted. One that runs out of steps may have up to 50 meV left. The size correction (after Kumagai and Oba) uses a static permittivity of 8.8. Of the structures in PBEsol, 16 began from random distortions, at charges of +1 and −1, and one of these came to no usable end. Where PBEsol left other forms near the best there, the lowest few were relaxed in r²SCAN too. Last, one in PBEsol began from the best structure of a nearby charge. That stage found no clearly lower state that is counted.", "Only the nearest neighbours are listed, so longer bonds may be left out.", "Every value leaves out spin–orbit coupling, which in r²SCAN narrows the host's gap by 0.05 eV (2%).", "The host was relaxed with its symmetry kept. On a coarser k-mesh that both codes took, VASP's gap with the supercell's PAW files differs from our DFT code's in HSE06 by −0.020 eV (−0.7%), and in DD-RSH-CAM by −0.018 eV (−0.5%).", "DD-RSH-CAM's share of exact exchange comes from the electronic permittivity in r²SCAN, and wasn't made self-consistent. Fitted to the screening in the random-phase approximation on r²SCAN's bands, its inverse range is 1.28 Å⁻¹.", "The search can still miss a lower structure. In 91 settled defects of a random sample, twelve further random starting structures at each charge that they held lowered the least energy at some Fermi level by over 0.1 eV in 11, in r²SCAN's first supercell. The median of those falls was 0.4 eV (17% of the gap), and the largest 1.9 eV. Counting unstable charges too, 27 of 424 states fell by over 0.1 eV. This record's values include no such further random structures.", "To scale any error here, 0.1 eV is 3.3% of this crystal's gap in HSE06. The tests and other runs of ours that the methods' notes cite mostly used earlier builds of the programs."], "on r²SCAN": ["Aligned by the mean electrostatic potential, HSE06's valence-band top lies 0.42 eV below r²SCAN's, and its conduction-band bottom 0.22 eV above r²SCAN's, whose gap is 2.40 eV with the supercell's settings. Unless it is said below, a deep level stays put while those edges move, so its depth changes by that edge's shift.", "With r²SCAN, VASP also relaxed the states that are stable or nearly so in a larger supercell, of 96 atoms whose images lie 13.4 Å apart, and corrected them likewise. That changed their energies by −0.01 eV at +1 and −0.07 eV at −1. The results include those changes, while the structures are the first cell's. Any other charge takes the change of the nearest one that was repeated. Counting from the valence-band top, the first cell alone gave (+1/0) shallow, about 0.034 eV from the conduction-band bottom by a hydrogen-like model.", "The level (+1/0) is shallow: no deeper state of its electron was found by a search that began in PBEsol, and a hydrogen-like model with a calculated band mass of 0.19 free-electron masses binds it by roughly 0.034 eV. No negative state was found to be stable in the gap (though the crossing (+1/−1) lies only 0.04 eV inside the conduction band).", "At a charge of +1, it has 4 Zn at 2.64 Å, where S had 4 Zn at 2.34 Å.", "At a charge of −1 it or the atoms near it can rearrange, but the best such structure that was found misses being stable by 0.11 eV where it comes nearest: it has 4 Zn at 2.43 to 2.91 Å, where S had 4 Zn at 2.34 Å, and lies 0.7 Å off the site, and 2 Zn atoms have moved 0.9 Å off their sites.", "These energies put the crystal 8 meV per atom above its competing phases of other formulas, which is within the functional's error, so it is taken as level with them, which narrows the chemical potentials' range or fixes them.", "Br₂ is taken as no richer than at 1000 K and 1 bar, and all else is at 0 K. With the Fermi level less than 1.37 eV above the valence-band top its energy is below zero, so it would form until it had pushed the Fermi level back.", "HSE06 often makes so wide a gap too narrow, by a few tenths of an eV or, in the widest, by over 2 eV, so levels may lie further from one edge or both than is given, and one just inside the true gap may be missed. The edges' error also passes into the formation energies of charged states, and of those with a shallow or localised carrier.", "The chemical potentials rest on energies at 0 K in r²SCAN, by our DFT code, of the elements, the host and any competing phases, each relaxed within its symmetry and searched for lower magnetic states in small cells. Those phases were picked from lists of known and predicted crystals by earlier calculations and learned potentials' estimates, so one may have been missed. Unmeasured cells that seem to be only the host with a little of the guest weren't counted."], "on HSE06": ["Our DFT code then relaxed the perfect cell and four of the defect's structures in HSE06, on the same lattice. The perfect cell's atoms hardly moved. The valence-band top and the gap of 3.03 eV are HSE06's by our DFT code for the crystal's own cell, whose atoms were relaxed likewise, but on a k-mesh and with its symmetry kept. That hardly changed the gap.", "At each structure's end our DFT code searched for a lower electronic state, with the net spin free. The atoms were held in that search, so it can miss a state that is lower only once they have moved. For the states that count it found none more than 0.03 eV lower.", "With r²SCAN, VASP also relaxed the states that are stable or nearly so in a larger supercell, of 96 atoms whose images lie 13.4 Å apart, and corrected them likewise. That changed their energies by −0.01 eV at +1 and −0.07 eV at −1. HSE06 wasn't run in that cell, and its energies at those charges are given the same changes. Any other charge takes the change of the nearest one that was repeated.", "As the Fermi level rises through the gap, the defect's charge goes from +1 to 0. (+1/0) is shallow: no deeper state of its electron was found, and a hydrogen-like model with a calculated band mass of 0.19 free-electron masses binds it by roughly 0.034 eV. No negative state was found to be stable in the gap (though the crossing (+1/−1) lies only 0.12 eV inside the conduction band).", "Counting from the valence-band top, the study from r²SCAN's energies, in the same gap, has (+1/0) shallow, about 0.034 eV from the conduction-band bottom by a hydrogen-like model.", "At a charge of +1, it has 4 Zn at 2.64 Å, where S had 4 Zn at 2.34 Å.", "At a charge of −1 it can rearrange, but the best such structure that was found misses being stable by 0.28 eV where it comes nearest: it has 4 Zn at 2.43 to 2.92 Å, where S had 4 Zn at 2.34 Å, and lies 0.7 Å off the site, and 2 Zn atoms have moved 0.8 to 0.9 Å off their sites.", "The defect's own relaxation in HSE06 gained 0.00 eV at +1, 0.16 eV at 0 and 0.01 eV at −1.", "A shallow level's depth isn't the hybrid's own, since the model takes the mass and permittivity that the study in r²SCAN used. HSE06 often makes so wide a gap too narrow, by a few tenths of an eV or, in the widest, by over 2 eV, so levels may lie further from one edge or both than is given, and one just inside the true gap may be missed."], "on DD-RSH-CAM": ["Our DFT code then relaxed the perfect cell and four of the defect's structures in DD-RSH-CAM, on the same lattice. The perfect cell's atoms hardly moved. The valence-band top and the gap of 3.71 eV are DD-RSH-CAM's by our DFT code for the crystal's own cell, whose atoms were relaxed likewise, but on a k-mesh and with its symmetry kept. That widened the gap by 0.01 eV. DD-RSH-CAM's share of exact exchange falls from 100% at short range to 18% at long range, which is the inverse of the crystal's electronic permittivity, and is half way between at 0.4 Å.", "At each structure's end our DFT code searched for a lower electronic state, with the net spin free. The atoms were held in that search, so it can miss a state that is lower only once they have moved. For the states that count it found none more than 0.03 eV lower.", "With r²SCAN, VASP also relaxed the states that are stable or nearly so in a larger supercell, of 96 atoms whose images lie 13.4 Å apart, and corrected them likewise. That changed their energies by −0.01 eV at +1 and −0.07 eV at −1. DD-RSH-CAM wasn't run in that cell, and its energies at those charges are given the same changes. Any other charge takes the change of the nearest one that was repeated.", "As the Fermi level rises through the gap, the defect's charge goes from +1 to −1. (+1/−1) lies 3.61 eV above the valence-band top and 0.10 eV below the conduction-band bottom. It takes more than one electron at once, but there the charge 0 lies 0.06 eV higher by a hydrogen-like estimate, so near that a negative U isn't shown.", "Counting from the valence-band top, the study from r²SCAN's energies, in HSE06's gap of 3.0 eV, has (+1/0) shallow, about 0.034 eV from the conduction-band bottom by a hydrogen-like model.", "At a charge of +1, it has 4 Zn at 2.62 Å, where S had 4 Zn at 2.34 Å. At a charge of −1, it has 4 Zn at 2.43 to 2.91 Å, where S had 4 Zn at 2.34 Å, and lies 0.7 Å off the site, and 2 Zn atoms have moved 0.8 to 0.9 Å off their sites.", "The defect's own relaxation in DD-RSH-CAM gained 0.01 eV at +1, 0.20 eV at 0 and 0.03 eV at −1.", "A charge of 0 came out stable in r²SCAN, and here its energy is only an estimate, so the level that skips it may be false.", "The level (+1/−1) lies so near the conduction-band bottom that the charge −1 may not be stable."]}, "run_times": ["HSE06 single point, with a search for lower states, in our DFT code (48 atoms): 111 s on 8 vCPUs (AMD EPYC).", "HSE06 relaxation, with a search for lower states, in our DFT code, 5 runs (48 atoms): 55 to 420 s each on 8 vCPUs (AMD EPYC, Intel Xeon).", "HSE06 band edges of the host in our DFT code (8 atoms): 5 s on 16 vCPUs (AMD EPYC).", "HSE06 relaxation of the host's own cell in our DFT code (8 atoms): 12 s on 8 vCPUs (AMD EPYC).", "HSE06 band edges of the host in our DFT code (8 atoms): 9 s on 8 vCPUs (AMD EPYC).", "DD-RSH-CAM single point, with a search for lower states, in our DFT code (48 atoms): 128 s on 8 vCPUs (AMD EPYC).", "DD-RSH-CAM relaxation, with a search for lower states, in our DFT code, 5 runs (48 atoms): 63 to 692 s each on 8 vCPUs (AMD EPYC, Intel Xeon).", "DD-RSH-CAM band edges of the host in our DFT code (8 atoms): 8 s on 16 vCPUs (AMD EPYC).", "DD-RSH-CAM relaxation of the host's own cell in our DFT code (8 atoms): 11 s on 8 vCPUs (AMD EPYC).", "DD-RSH-CAM band edges of the host in our DFT code (8 atoms): 12 s on 8 vCPUs (AMD EPYC).", "HSE06 single point of a reference in our DFT code, 2 runs (4 to 32 atoms): 9 to 44 s each on 8 vCPUs (AMD EPYC).", "r²SCAN single point, with a search for lower states, in our DFT code, 2 runs (48 atoms): 29 to 36 s each on 8 vCPUs (AMD EPYC).", "r²SCAN single point of a reference in our DFT code, 2 runs (4 to 32 atoms): 6 to 7 s each on 8 vCPUs (AMD EPYC, Intel Xeon)."]}